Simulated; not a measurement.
{"film": "Ir", "face": "Ir(100)", "precursor": "IrCp(CO)2", "co_reactants": ["O2"], "abbreviations": {"CpH": "cyclopentadiene, C5H6", "Cp": "cyclopentadienyl, C5H5"}, "about": "A calculated cycle of thermal atomic layer deposition (ALD), in growth on one face of the film itself, so it says nothing of nucleation on another material. Its values are calculated, and use a measurement only where they say so. The precursor and the process may never have been tried, and volatility wasn't calculated. * marks an adsorbed species, (g) a gas and (s) a solid. Formulas show which atoms are joined, and no multiple bonds.", "caveat": "In rev-vdW-DF2's tests of this slab with Cl, CO and an adatom, a finer k-mesh than the energies' moved an energy of adsorption by up to 0.009 eV (0.5%), a wider cell (where the site was the same) by 0.02 eV (0.9%), and more held layers by 0.06 eV (3.3%), where the percentages are of those energies' mean size. This face is as it was cut. A real clean Ir(100) takes on a denser, nearly hexagonal top layer, which many adsorbates undo, and which wasn't calculated.", "series": ["Thermal ALD on Ir(100) with O2, in which the metal's precursor changes", "Thermal ALD on Ir(100) from IrCp(CO)2, in which the co-reactant changes", "Thermal ALD from IrCp(CO)2 and O2, in which the film or its face changes"], "conditions": "IrCp(CO)2 at 10 Pa for 2 s, then O2 at 100 Pa for 10 s, each followed by 5 s in vacuum.", "method": {"slab": "The slab was cut from the crystal at rev-vdW-DF2's lattice (a = 3.859 Å), and is 7.7 Å thick, with its lowest 60% of atoms held. In rev-vdW-DF2 its surface energy is 22% above that of the lowest face that was tried, (111).", "dft": "Plane-wave PAW DFT in our DFT code. Each adsorbed fragment and each step was calculated alone on a slab about 11 to 14 Å wide. Learned potentials proposed poses and paths, and rev-vdW-DF2 gave the structures and the adsorbates' harmonic vibrations. r²SCAN+rVV10, optB88-vdW and RPBE are single points on those. optB88-vdW is close kin to rev-vdW-DF2, so their agreement shows little. RPBE has no dispersion, and can leave a molecule unbound on those structures, which acts as a false barrier to its landing, so its kinetics means little for bulky precursors.", "network": "The steps were listed by rule: the loss of each ligand, the scissions of small fragments, chosen transfers of H and of ligands, and the ways to volatile products. A step outside that list may be faster. A metal complex or silane that any of our cycles doses is taken only in the pose in which it lands, even where a step makes it on the face. Some have a form that is lower by 0.2 to about 2 eV, so such a step can be far too slow. A larger ligand breaks down only by the one or two routes that a rough search with the learned potential PET-MAD found easiest, and takes H in one order. That choice matters: for one Ru precursor, adding other cycles' carbon fragments cut the growth 7 to 600 times, and the precursor's own deposition thousands of times.", "rates": "Harmonic transition-state theory, on the adsorbates' own modes less a saddle's lowest, with those under 50 cm⁻¹ raised to that, and ideal gases with their full entropy. There's no tunnelling, and equivalent paths count once. Diffusion and a molecule's landing in its adsorbed state are assumed to have no barrier. An atom joins or leaves a solid, with no barrier, as a bare adatom. On a flat face a lone one usually lies well above the solid, so the last ligand may leave more easily at a real step or island. A metal atom can also do so with one of the face's O, as at a kink, and in a further run with one halogen. Either can give etching, which may or may not be real. Where DFT's layers of a compound film's own elements, or of Al or Zn, gather into islands, atoms also pass straight between those and the solids, which can speed etching as well as growth, though a step's values are a lone adatom's. Other atoms first have to leave theirs.", "simulation": "Our own mean-field rate equations, with 15 sites a nm² and nothing fitted to measurements, ran from the clean face for up to 100 cycles. Residues can go on building up for thousands, so even a growth that isn't marked as still changing may later fall, or stop. By-products never return, one with a metal, Si or B but no C or H leaves no faster than its vapour pressure in that functional allows (where it isn't also a reactant, and the calculated solids and 100 Pa of O2 can make it up; RPBE's is often many powers of ten above the others', and can give false etching), and the face keeps its structure. In a cycle, residues stay on top and block the face, and a solid that their chemical potentials favour is only noted. The precursor was also run by itself, on the steps that all its cycles on this face share, and once more with its metal's carbides, nitrides, oxides and phosphides free to grow and one atomic layer of the film within reach. Any carbon of its own can also become graphite, with no barrier, in a third such run, and in no other. In those three its own O, and its N except on a nitride, are crowded as its other fragments are. No other solid has a surface of its own, so the model can miss the growth of an oxide that ends a real window. The cycles ended sooner only where they repeated exactly, or were very slow to integrate. Any others are marked as still changing if their deposit varied by over 5% plus 0.005 atoms a nm² in the last 30, unless they swing. A swing's mean can depend on the time steps. Bare foreign adatoms that are under 1e-20 a site name no solid, unless the face also holds islands of them, or bare carbon chains.", "crowding": "A fragment's binding weakens as in DFT's layers of it, or of one with the same two or more atoms other than H, and steeply beyond the densest, which a small cell can make too sharp for a large ligand. Any other, and NH3, is raised by the layer's spreading pressure times its van der Waals footprint, and if it's volatile by at most its binding. Any attraction in DFT's layers is left out, unless single atoms gather into islands. A gas with a calculated vapour pressure counts as volatile above 1e-4 Pa, a sharp switch that can itself start or stop the growth. Only this cycle's own layers lend their curves, so another cycle on this face may crowd the same fragment differently. A molecule that may lie on top of the layer takes almost no room, so one that evaporates slowly can pile up past a layer. A metal complex's saddle is raised as its reactants are, and any other by the mean of its two sides. There are no hydrogen bonds between unlike species, so NH3 and H2O are hindered too much. In 5678 of our rev-vdW-DF2 calculations of a fragment or a saddle in a layer of another, made after this rule was chosen, the mean rise was 0.52 eV, and 0.80 eV by this rule, whose mean error was 0.50 eV (77% of the rises' mean size). 40% of those layers were of O, CO, Cl or F, and 75% on pure metals. A full layer can jam, since a step's products need their whole size in it, which can give a false lack of growth. Growth can be very sensitive to those sizes: making one residue 7% smaller cut one cycle's a hundredfold, and giving fragments that differ only in H their own sizes, in place of one, moved some onsets by over 200 K, in several functionals alike. The model also assumes that H crowds only H, that bare metal atoms crowd only each other, that a co-reactant's own O, N, halogen, Si, B, Al or Zn species crowd only each other (but for O beside a halide or oxide precursor), and that all the rest crowd each other. In DFT's layers those groups do crowd each other. The assumption stands in for a real layer's defects and for reactions on top of it, so the groups' amounts can add up to more than a real face holds. One further run has a single group. Where a layer was calculated in two cells, and its lone fragment binds more strongly in the wider one than in the narrower, that gain is left out, as is any smaller repulsion."}, "checks_against_measurements": ["This model missed our pass mark against published processes (70% of each outcome right, and temperatures within 50 K, better than guessing their median and 75% in order). So did an earlier version, whose cases guided its changes. It ran at its own doses, on flat faces, and is fitted to no case, but wasn't built blind to any. Growth counted, self-limited or not, at any temperature that the paper tried, unless one foreign solid stayed favoured. The figures are rev-vdW-DF2's. Its new cases are too few for a pass. Of 6 processes that grew the metal, it grew it in 3, but all of those are just old cases with one more dose. In 6 that grew an oxide or a nitride, it grew no metal, but nothing else either. For 7 precursors, its temperatures of decomposition were a mean 219 K from the published ones (42% of the absolute temperature; +162 K with its sign), or 120 K (23%; +40 K) if their carbon can become graphite, against 85 K for guessing their median. Many of the published ones are only upper bounds, and one is disputed. On the old cases, which are no test of the changes, it grew the metal in 19 of the 24 that did (RPBE in 4, and rev-vdW-DF2 in 2 if every adsorbate crowds every other), and wrongly in 3 of the 11 that didn't. It was off by 78 K (16%; +58 K) in 18 lowest reported temperatures of growth, against 47 K for guessing, and by 267 K (50%; +255 K) in 8 of decomposition, or 126 K (24%; +37 K) with graphite, against 86 K. Temperatures outside 50 to 650 °C count as those ends, and without graphite 9 of the 15 precursors didn't decompose below 650 °C. Most of the processes that grew the metal burn the ligands of Ru, Rh or Ir, and none confirms the model's growth from a chloride, or of a silicide or an aluminide.", "The model also missed our pass mark on published processes for Co, Cu, Ni, Pt, W and four nitrides, with no silicide or aluminide among them. They were listed beforehand, but the model was then changed after runs on closely related cycles, and a few weren't calculated. In rev-vdW-DF2 it grew the metal in 13 of 15 that did (7 if every adsorbate crowds every other, and 4 in RPBE), though two of those were only a Cu precursor's own decomposition. The count stayed at 13 until more of nitrogen's steps were added, which made it 14, but that came after these results had been seen, so the gain is no test. It grew the metal in just 2 of 12 more that had been set aside as poorer tests. It grew a conducting nitride in 2 of 10 that did, and only from 450 °C. Of 28 that gave an oxide, another nitride or nothing, it wrongly grew the conductor in 11 (4 with that crowding), and nothing in 14. With O₂ or O₃ as the only co-reactant, all 12 processes of Co, Cu, Ni and W really gave oxides, but it gave the metal in 7. It was off by a mean 122 K (23% of the absolute temperature; +89 K with its sign) in 11 lowest reported temperatures of growth, most of all on the nitrides, against 79 K for guessing their median. In 11 temperatures of decomposition, many only bounds and none on Cu or Ni, it was off by 264 K (51%; +264 K), or 135 K (26%; +84 K) with graphite, against 66 K. Those figures count as 650 °C the 2 that didn't grow below that, and the 7 that didn't decompose (1 with graphite).", "Against the tabulated enthalpies of 26 whole reactions of 12 precursors (halides, carbonyls and RuO₄), for each molecule of precursor, the mean absolute error was 1.57 eV (47% of the mean size) in rev-vdW-DF2, 1.59 (47%) in r²SCAN+rVV10, 1.94 (57%) in optB88-vdW and 1.76 (52%) in RPBE. Every one was too far uphill in every method, so the methods' spread doesn't show this error. VASP repeated three of them in all but RPBE, and was a further 0.05 to 0.36 eV uphill (2% to 13% of the error). In rev-vdW-DF2, 93 differences between them of over 0.3 eV (5.1 on average) were 15% off, and 95% had the right sign. So rev-vdW-DF2 missed our pass mark (0.5 eV and 15%). For 3 that burn two precursors' ligands, the mean absolute error was 5.53 eV (8.9% of the mean size) in rev-vdW-DF2, 4.46 (7.1%) in r²SCAN+rVV10, 5.67 (9.1%) in optB88-vdW and 4.88 (7.8%) in RPBE. So rev-vdW-DF2 missed our pass mark (the same).", "Against 15 barriers of small molecules on Ru, Rh, Ir and NiAl, derived from measurements (three are those of functionals that match molecular beams, one of them RPBE), the mean absolute error was 0.41 eV (46% of the mean size) in rev-vdW-DF2, 0.50 (55%) in r²SCAN+rVV10, 0.35 (39%) in optB88-vdW and 0.16 (18%) in RPBE. On average rev-vdW-DF2 put the 7 from the gas 0.56 eV (77%) too low, the 5 splittings on the surface 0.29 eV (31%) too low and the 3 recombinations 0.28 eV (22%) too high. In rev-vdW-DF2, 29 differences between them of over 0.2 eV (0.87 on average) were 58% off, and 86% had the right sign. So rev-vdW-DF2 missed our pass mark (0.2 eV and 25%, with differences under 50% off and 85% right in sign). RPBE met it. Trends between faces are barely tested. No measured case had a halogen, a precursor or a large ligand, or was on Mo or a silicide.", "Against 9 binding energies of H, O and small molecules on Ru, Rh and Ir, derived from measurements, the mean absolute error was 0.33 eV (29% of the mean size) in rev-vdW-DF2, 0.49 (43%) in r²SCAN+rVV10, 0.33 (29%) in optB88-vdW and 0.29 (25%) in RPBE. In rev-vdW-DF2, all of them were too strong. RPBE's error is mostly that of NH₃ and two alkanes, which it binds too weakly or not at all. In rev-vdW-DF2, 7 differences between them of over 0.2 eV (0.61 on average) were 25% off, and 100% had the right sign. So rev-vdW-DF2 missed our pass mark (0.2 eV and 25%, with differences under 50% off and 85% right in sign). Trends between faces are barely tested. No measured case had a halogen, a precursor or a large ligand, or was on Mo or a compound."], "this_network": {"fragments": 96, "steps": {"with a saddle": 156, "with no saddle on their lowest proposed path": 3, "with an estimated top": 3, "dropped, since a fragment of theirs falls apart by itself": 1, "left out for want of a value": 1}, "layers": 12, "left_out": ["C2H5* → CH3* + CH2*"]}, "how_steps_are_given": "Each functional's list is the reaction energy and the barrier (electronic, in eV), and log10 of the rate constant per second at 200, 300 and 400 °C. All are for the bare face, and count from reactants that lie apart, so crowding changes them. A rate is the constant times each reactant's coverage, and a landing's is for one site at its dose's pressure. The bonds and the prefactor are rev-vdW-DF2's, and the prefactor goes with the electronic barrier at 300 °C. The lists of fastest steps rank only scissions, chosen transfers and desorption, and not additions or most other reverse steps, which may be faster.", "cycle": {"simulation": "rev-vdW-DF2's at 225 °C", "outcome": "self-limited growth", "its last cycle's balance for each Ir atom, to two figures, without traces but with side reactions, which an endless supply of gas can make huge": "IrCp(CO)2(g) + 6.2 O2(g) → Ir(s) + 0.11 CpH(g) + 6.2 CO2(g) + 0.2 CO(g) + 0.35 H2(g) + 1.8 H2O(g)", "route": "One closed route along that cycle's net flows, for one unit of Ir. Others run beside it, so its net reaction needn't be the balance.", "net": {"reaction": "IrCp(CO)2(g) + 29/4 O2(g) → Ir(s) + 7 CO2(g) + 5/2 H2O(g)", "electronic energy, and free energy at 200, 300 and 400 °C with each gas at 1 bar, in eV": {"rev-vdW-DF2": [-31.62, -31.85, -31.95, -32.05], "r²SCAN+rVV10": [-31.37, -31.6, -31.7, -31.8], "optB88-vdW": [-31.6, -31.84, -31.93, -32.04], "RPBE": [-30.8, -31.03, -31.13, -31.23]}, "agreement": "The functionals agree on the sign at 300 °C, where they differ by up to 0.82 eV, or 3% of its mean size.", "by_other_methods": {"about": "Enthalpy at 298 K, partly from measurement. The gases and the solid's free atoms are in each method, in Gaussians, with rev-vdW-DF2's vibrations. The atoms condense by their elements' measured enthalpies of sublimation (CRC Handbook, 2000), and a compound forms from its elements in rev-vdW-DF2. It has no spin–orbit coupling, whose lowering of a heavy atom would put deposition further downhill. No rate or simulation uses it. Against the tabulated enthalpies of 12 reductions of gaseous halides and oxides by H₂, the mean absolute error was 0.46 eV (20% of the mean size) in ωB97M-V, 0.55 (23%) in ωB97M(2) and 0.35 (15%) in CCSD(T). So ωB97M-V missed our pass mark (0.5 eV and 15%). On the 26 reactions by which the slabs' methods were checked, the mean absolute error was 0.72 eV (21% of the mean size) in ωB97M-V, 0.85 (25%) in ωB97M(2) and 0.32 (9.4%) in CCSD(T). On the 3 that burn ligands, the mean absolute error was 1.68 eV (2.7% of the mean size) in ωB97M-V, 1.68 (2.7%) in ωB97M(2) and 0.32 (2.1%) in CCSD(T) (on the 1 that gave a value). No scored case had Rh or Ir.", "enthalpy_at_25_°C_eV": {"CCSD(T)": -32.72, "ωB97M-V": -32.46, "ωB97M(2)": -31.84}}}, "doses": [{"dose": "IrCp(CO)2", "sum": "IrCp(CO)2(g) + 5/2 O* → Ir(s) + CHCHCCHCH* + 2 CO2(g) + 1/2 H2O(g)", "steps": [{"step": "IrCp(CO)2(g) → IrCp(CO)2*", "rev-vdW-DF2": [-4.7, 0.0, 3.7, 3.6, 3.6], "r²SCAN+rVV10": [-5.28, 0.0, 3.7, 3.6, 3.6], "optB88-vdW": [-4.53, 0.0, 3.7, 3.6, 3.6], "RPBE": [-2.49, 0.0, 3.7, 3.6, 3.6]}, {"step": "IrCp(CO)2* → Ir(Cp)* + 2 CO*, with no saddle by assumption", "note": "Many starts of IrCp(CO)2* fell apart as they relaxed on the learned potential PET-MAD, so the simulation lets it split and rejoin with no saddle, beside any path that has one. DFT didn't test that.", "reaction_energy_eV": {"rev-vdW-DF2": -0.73, "r²SCAN+rVV10": -0.84, "optB88-vdW": -0.86, "RPBE": -1.46}}, {"step": "Ir(Cp)* + O* → IrO(Cp)*", "rev-vdW-DF2": [0.26, 0.86, 3.0, 4.4, 5.4], "r²SCAN+rVV10": [0.39, 0.92, 2.4, 3.9, 5.0], "optB88-vdW": [0.36, 0.94, 2.2, 3.7, 4.8], "RPBE": [0.71, 1.55, -4.3, -1.6, 0.2], "bonds_at_the_saddle": "Ir–O 2.25 Å", "log10_prefactor": 12.0}, {"step": "IrO(Cp)* → IrO* + (Cp)*", "rev-vdW-DF2": [-1.33, 0.25, 10.3, 10.8, 11.1], "r²SCAN+rVV10": [-1.44, 0.19, 11.0, 11.4, 11.6], "optB88-vdW": [-1.33, 0.28, 10.0, 10.6, 10.9], "RPBE": [-1.43, 0.27, 10.1, 10.6, 11.0], "bonds_at_the_saddle": "Ir–C 2.28 Å", "log10_prefactor": 13.0}, {"step": "(Cp)* → CHCHCHCHCH*", "rev-vdW-DF2": [0.34, 0.94, 3.0, 4.7, 5.9], "r²SCAN+rVV10": [0.29, 0.91, 3.4, 5.0, 6.2], "optB88-vdW": [0.36, 0.99, 2.5, 4.3, 5.6], "RPBE": [0.38, 0.98, 2.6, 4.4, 5.6], "bonds_at_the_saddle": "C–C 1.98 Å", "log10_prefactor": 13.0}, {"step": "CHCHCHCHCH* → CHCHCCHCH* + H*", "note": "Its lowest proposed path had no saddle. Any further barrier is the height of a pose on that path over the lowest one.", "rev-vdW-DF2": [-0.85, 0.0, 13.0, 13.1, 13.1], "r²SCAN+rVV10": [-1.06, 0.0, 13.0, 13.1, 13.1], "optB88-vdW": [-0.8, 0.0, 13.0, 13.1, 13.1], "RPBE": [-0.77, 0.0, 13.0, 13.1, 13.1], "log10_prefactor": 13.1}, {"step": "IrO* → Ir(s) + O*, as at a kink, with no saddle by assumption", "reaction_energy_eV": {"rev-vdW-DF2": 0.06, "r²SCAN+rVV10": 0.01, "optB88-vdW": 0.11, "RPBE": 0.46}}, {"step": "CO* + O* → CO2*", "times": "2", "rev-vdW-DF2": [0.86, 0.95, 2.3, 4.0, 5.2], "r²SCAN+rVV10": [0.84, 1.04, 1.4, 3.3, 4.6], "optB88-vdW": [0.95, 1.0, 1.4, 3.2, 4.5], "RPBE": [1.14, 1.14, -0.6, 1.6, 3.1], "bonds_at_the_saddle": "C–O 1.71 Å", "log10_prefactor": 12.4}, {"step": "CO2* → CO2(g)", "times": "2", "rev-vdW-DF2": [0.3, 0.3, 13.0, 13.1, 13.1], "r²SCAN+rVV10": [0.59, 0.59, 10.5, 11.6, 12.3], "optB88-vdW": [0.24, 0.24, 13.0, 13.1, 13.1], "RPBE": [-0.64, 0.0, 13.0, 13.1, 13.1], "log10_prefactor": 15.7}, {"step": "H* + O* → OH*", "rev-vdW-DF2": [-0.02, 0.82, 5.0, 6.5, 7.5], "r²SCAN+rVV10": [-0.02, 0.93, 3.8, 5.5, 6.7], "optB88-vdW": [-0.04, 0.86, 4.6, 6.1, 7.2], "RPBE": [-0.07, 0.84, 4.8, 6.2, 7.3], "bonds_at_the_saddle": "O–H 1.40 Å", "log10_prefactor": 13.6}, {"step": "2 OH* → H2O* + O*", "times": "1/2", "rev-vdW-DF2": [0.47, 0.47, 9.8, 10.8, 11.4], "r²SCAN+rVV10": [0.59, 0.59, 8.5, 9.7, 10.6], "optB88-vdW": [0.47, 0.47, 9.8, 10.8, 11.3], "RPBE": [0.35, 0.35, 10.9, 11.2, 11.5], "bonds_at_the_saddle": "O–H 1.22 Å, H–O 1.22 Å", "log10_prefactor": 14.9}, {"step": "H2O* → H2O(g)", "times": "1/2", "rev-vdW-DF2": [0.56, 0.56, 9.5, 10.3, 10.9], "r²SCAN+rVV10": [0.72, 0.72, 7.8, 9.0, 9.7], "optB88-vdW": [0.56, 0.56, 9.5, 10.3, 10.9], "RPBE": [0.14, 0.14, 13.0, 13.1, 13.1], "log10_prefactor": 15.3}]}, {"dose": "O2", "sum": "CHCHCCHCH* + 29/4 O2(g) → 5 CO2(g) + 2 H2O(g) + 5/2 O*", "steps": [{"step": "O2(g) → O2*", "times": "29/4", "rev-vdW-DF2": [-2.0, 0.0, 5.2, 5.1, 5.1], "r²SCAN+rVV10": [-1.94, 0.0, 5.2, 5.1, 5.1], "optB88-vdW": [-2.02, 0.0, 5.2, 5.1, 5.1], "RPBE": [-1.32, 0.0, 5.2, 5.1, 5.1]}, {"step": "O2* → 2 O*, with no saddle by assumption", "times": "29/4", "note": "Many starts of O2* fell apart as they relaxed on the learned potential PET-MAD, so the simulation lets it split and rejoin with no saddle, beside any path that has one. DFT didn't test that.", "reaction_energy_eV": {"rev-vdW-DF2": -2.23, "r²SCAN+rVV10": -2.42, "optB88-vdW": -2.26, "RPBE": -2.06}}, {"step": "CHCHCCHCH* + O* → CHCHCCHC* + OH*", "rev-vdW-DF2": [0.41, 0.65, 7.2, 8.2, 8.9], "r²SCAN+rVV10": [0.36, 0.68, 6.9, 7.9, 8.6], "optB88-vdW": [0.44, 0.71, 6.5, 7.6, 8.4], "RPBE": [0.42, 0.74, 6.2, 7.4, 8.2], "bonds_at_the_saddle": "C–H 1.42 Å, H–O 1.22 Å", "log10_prefactor": 13.9}, {"step": "CHCHCCHC* + O* → CHCHCCHCO*", "rev-vdW-DF2": [-0.2, 0.89, 3.3, 5.0, 6.1], "r²SCAN+rVV10": [-0.11, 0.98, 2.4, 4.2, 5.5], "optB88-vdW": [-0.18, 0.92, 3.1, 4.7, 5.9], "RPBE": [-0.39, 0.9, 3.3, 4.9, 6.1], "bonds_at_the_saddle": "C–O 2.02 Å", "log10_prefactor": 12.8}, {"step": "CHCHCCHCO* → CHCHCCH* + CO*", "rev-vdW-DF2": [-0.98, 0.33, 9.8, 10.4, 10.8], "r²SCAN+rVV10": [-1.05, 0.32, 10.0, 10.5, 10.9], "optB88-vdW": [-1.0, 0.36, 9.5, 10.1, 10.6], "RPBE": [-1.15, 0.33, 9.8, 10.4, 10.8], "bonds_at_the_saddle": "C–C 1.85 Å", "log10_prefactor": 13.3}, {"step": "CHCHCCH* + O* → CHCHCCHO*", "rev-vdW-DF2": [0.0, 1.12, 1.0, 3.1, 4.6], "r²SCAN+rVV10": [-0.09, 1.17, 0.5, 2.7, 4.3], "optB88-vdW": [-0.01, 1.08, 1.5, 3.5, 5.0], "RPBE": [0.04, 1.14, 0.9, 3.0, 4.5], "bonds_at_the_saddle": "C–O 2.17 Å", "log10_prefactor": 13.0}, {"step": "CHCHCCHO* → CHCHCCO* + H*", "rev-vdW-DF2": [0.07, 0.73, 8.1, 9.2, 10.0], "r²SCAN+rVV10": [0.16, 0.89, 6.4, 7.8, 8.8], "optB88-vdW": [0.1, 0.74, 8.0, 9.1, 9.9], "RPBE": [-0.14, 0.48, 10.8, 11.5, 11.9], "bonds_at_the_saddle": "C–H 1.58 Å", "log10_prefactor": 15.6}, {"step": "CHCHCCO* → CHCHC* + CO*", "rev-vdW-DF2": [-0.62, 0.45, 8.8, 9.7, 10.2], "r²SCAN+rVV10": [-0.75, 0.41, 9.2, 10.0, 10.5], "optB88-vdW": [-0.68, 0.44, 9.0, 9.8, 10.3], "RPBE": [-0.78, 0.45, 8.9, 9.7, 10.2], "bonds_at_the_saddle": "C–C 1.94 Å", "log10_prefactor": 13.6}, {"step": "CHCHC* + O* → CHCHCO*", "rev-vdW-DF2": [-0.12, 0.76, 4.9, 6.2, 7.2], "r²SCAN+rVV10": [-0.05, 0.88, 3.6, 5.2, 6.3], "optB88-vdW": [-0.09, 0.78, 4.6, 6.0, 7.0], "RPBE": [-0.29, 0.82, 4.2, 5.7, 6.8], "bonds_at_the_saddle": "C–O 2.00 Å", "log10_prefactor": 12.9}, {"step": "CHCHCO* → C2H2* + CO*", "rev-vdW-DF2": [-1.49, 0.05, 12.3, 12.4, 12.5], "r²SCAN+rVV10": [-1.59, 0.04, 12.5, 12.6, 12.6], "optB88-vdW": [-1.53, 0.07, 12.2, 12.3, 12.3], "RPBE": [-1.63, 0.05, 12.3, 12.4, 12.5], "bonds_at_the_saddle": "C–C 1.70 Å", "log10_prefactor": 12.9}, {"step": "C2H2* + O* → CHCHO*", "rev-vdW-DF2": [0.42, 1.32, -1.3, 1.1, 2.9], "r²SCAN+rVV10": [0.38, 1.36, -1.8, 0.8, 2.6], "optB88-vdW": [0.41, 1.33, -1.4, 1.1, 2.8], "RPBE": [0.44, 1.35, -1.7, 0.8, 2.6], "bonds_at_the_saddle": "C–O 1.91 Å", "log10_prefactor": 12.7}, {"step": "CHCHO* → HCO* + CH*", "rev-vdW-DF2": [-0.62, 1.0, 3.1, 4.8, 6.1], "r²SCAN+rVV10": [-0.67, 1.11, 1.9, 3.9, 5.3], "optB88-vdW": [-0.52, 1.01, 3.0, 4.8, 6.1], "RPBE": [-0.6, 0.88, 4.4, 5.9, 7.0], "bonds_at_the_saddle": "C–C 1.88 Å", "log10_prefactor": 13.7}, {"step": "HCO* → CO* + H*", "times": "2", "rev-vdW-DF2": [-0.87, 0.71, 7.1, 8.4, 9.3], "r²SCAN+rVV10": [-0.95, 0.84, 5.7, 7.2, 8.3], "optB88-vdW": [-0.91, 0.65, 7.7, 8.9, 9.7], "RPBE": [-1.19, 0.41, 10.3, 11.0, 11.5], "bonds_at_the_saddle": "C–H 1.17 Å", "log10_prefactor": 14.6}, {"step": "CO* + O* → CO2*", "times": "5", "values": "as above"}, {"step": "CO2* → CO2(g)", "times": "5", "values": "as above"}, {"step": "CH* + O* → HCO*", "rev-vdW-DF2": [0.26, 0.91, 2.9, 4.6, 5.8], "r²SCAN+rVV10": [0.32, 1.0, 1.9, 3.8, 5.1], "optB88-vdW": [0.23, 0.84, 3.7, 5.2, 6.3], "RPBE": [0.28, 0.93, 2.7, 4.4, 5.7], "bonds_at_the_saddle": "C–O 1.99 Å", "log10_prefactor": 12.6}, {"step": "2 OH* → H2O* + O*", "times": "2", "values": "as above"}, {"step": "H2O* → H2O(g)", "times": "2", "values": "as above"}, {"step": "H* + O* → OH*", "times": "3", "values": "as above"}]}]}, "competing_reactions": {"fastest_steps_of_each_reactant_and_ligand": {"IrCp(CO)2*": [{"step": "IrCp(CO)2* → Ir(Cp)* + 2 CO*, with no saddle by assumption", "values": "as above"}, {"step": "IrCp(CO)2* → IrCp(CO)* + CO*", "note": "Its lowest proposed path had no saddle. Any further barrier is the height of a pose on that path over the lowest one.", "rev-vdW-DF2": [-0.41, 0.11, 11.6, 11.8, 12.0], "r²SCAN+rVV10": [-0.47, 0.06, 12.1, 12.2, 12.3], "optB88-vdW": [-0.45, 0.1, 11.7, 11.9, 12.1], "RPBE": [-0.52, 0.11, 11.6, 11.8, 11.9], "log10_prefactor": 12.8}, {"step": "IrCp(CO)2* → Ir(cyclo[CCHCHCHCH])(CO)2* + H*", "rev-vdW-DF2": [-0.59, 0.69, 6.8, 7.9, 8.7], "r²SCAN+rVV10": [-0.71, 0.6, 7.7, 8.6, 9.3], "optB88-vdW": [-0.55, 0.77, 5.9, 7.2, 8.1], "RPBE": [-0.56, 0.7, 6.7, 7.8, 8.6], "bonds_at_the_saddle": "C–H 1.37 Å", "log10_prefactor": 13.9}, {"step": "IrCp(CO)2* → IrCp(CO)2(g)", "rev-vdW-DF2": [4.7, 4.7, -30.9, -22.2, -16.1], "r²SCAN+rVV10": [5.28, 5.28, -37.2, -27.4, -20.5], "optB88-vdW": [4.53, 4.53, -29.1, -20.7, -14.8], "RPBE": [2.49, 2.49, -7.4, -2.8, 0.4], "log10_prefactor": 19.1}], "O2*": [{"step": "O2* → 2 O*", "rev-vdW-DF2": [-2.23, 0.08, 12.4, 12.5, 12.6], "r²SCAN+rVV10": [-2.42, 0.14, 11.7, 11.9, 12.1], "optB88-vdW": [-2.26, 0.06, 12.6, 12.7, 12.8], "RPBE": [-2.06, 0.08, 12.3, 12.5, 12.6], "bonds_at_the_saddle": "O–O 1.61 Å", "log10_prefactor": 13.2}, {"step": "O2* → O2(g)", "rev-vdW-DF2": [2.0, 2.0, -4.0, -0.4, 2.1], "r²SCAN+rVV10": [1.94, 1.94, -3.5, 0.0, 2.5], "optB88-vdW": [2.02, 2.02, -4.3, -0.6, 1.9], "RPBE": [1.32, 1.32, 3.2, 5.5, 7.1], "log10_prefactor": 17.1}], "(Cp)*": [{"step": "(Cp)* → CHCHCHCHCH*", "values": "as above"}, {"step": "(Cp)* + O* → cyclo[CCHCHCHCH]* + OH*", "rev-vdW-DF2": [0.54, 1.08, 1.6, 3.5, 4.8], "r²SCAN+rVV10": [0.5, 1.09, 1.6, 3.5, 4.8], "optB88-vdW": [0.56, 1.14, 1.0, 3.0, 4.4], "RPBE": [0.55, 1.15, 0.9, 2.9, 4.3], "bonds_at_the_saddle": "C–H 1.71 Å, H–O 1.05 Å", "log10_prefactor": 13.0}, {"step": "(Cp)* → cyclo[CCHCHCHCH]* + H*", "rev-vdW-DF2": [0.57, 1.29, 1.0, 3.2, 4.8], "r²SCAN+rVV10": [0.51, 1.31, 0.8, 3.0, 4.6], "optB88-vdW": [0.6, 1.32, 0.7, 2.9, 4.5], "RPBE": [0.62, 1.33, 0.7, 2.9, 4.5], "bonds_at_the_saddle": "C–H 1.62 Å", "log10_prefactor": 14.6}], "CO*": [{"step": "CO* → CO(g)", "rev-vdW-DF2": [2.24, 2.24, -7.5, -3.5, -0.7], "r²SCAN+rVV10": [2.48, 2.48, -10.0, -5.6, -2.5], "optB88-vdW": [2.2, 2.2, -7.1, -3.2, -0.4], "RPBE": [1.87, 1.87, -3.6, -0.3, 2.0], "log10_prefactor": 16.2}, {"step": "CO* → C* + O*", "rev-vdW-DF2": [0.7, 2.12, -10.3, -6.5, -3.8], "r²SCAN+rVV10": [0.64, 2.19, -11.0, -7.1, -4.3], "optB88-vdW": [0.81, 2.15, -10.7, -6.8, -4.0], "RPBE": [1.04, 2.48, -14.2, -9.7, -6.5], "bonds_at_the_saddle": "C–O 2.00 Å", "log10_prefactor": 12.1}]}, "the_precursor_alone": {"about": "One dose and purge of the precursor on the clean face at 400 °C, in rev-vdW-DF2's simulation.", "gases_given_off_less_taken_up_per_nm2": {"CO(g)": 6.9, "H2(g)": 4.3, "IrCp(CO)2(g)": -3.4, "C2H2(g)": 0.56, "CH2CHCCH(g)": 0.024}, "left_on_each_nm2": {"CHCCHC*": 3.6, "C*": 0.97, "C2*": 0.17}, "doubt": "For its gases to leave at 400 °C, the model's crowding has to weaken their binding: C2H2's by at least 1.2 eV. On a real face they may stay, or react in another way.", "one_of_its_routes": "IrCp(CO)2(g) → Ir(s) + 5/4 CHCCHC* + 2 CO(g) + 5/4 H2(g)", "steps": [{"step": "IrCp(CO)2(g) → IrCp(CO)2*", "values": "as above"}, {"step": "IrCp(CO)2* → Ir(Cp)* + 2 CO*, with no saddle by assumption", "values": "as above"}, {"step": "Ir(Cp)* → Ir(cyclo[CCHCHCHCH])* + H*", "rev-vdW-DF2": [0.17, 1.31, 0.0, 2.1, 3.6], "r²SCAN+rVV10": [0.06, 1.29, 0.2, 2.3, 3.7], "optB88-vdW": [0.31, 1.46, -1.6, 0.8, 2.4], "RPBE": [0.92, 1.86, -5.9, -2.8, -0.6], "bonds_at_the_saddle": "C–H 1.51 Å", "log10_prefactor": 13.6}, {"step": "Ir(cyclo[CCHCHCHCH])* → Ir* + cyclo[CCHCHCHCH]*", "rev-vdW-DF2": [0.23, 0.52, 7.5, 8.5, 9.2], "r²SCAN+rVV10": [0.31, 0.62, 6.4, 7.6, 8.4], "optB88-vdW": [0.17, 0.48, 8.0, 8.8, 9.5], "RPBE": [0.14, 0.48, 7.9, 8.8, 9.4], "bonds_at_the_saddle": "Ir–C 2.82 Å", "log10_prefactor": 13.1}, {"step": "cyclo[CCHCHCHCH]* → cyclo[CCCHCHCH]* + H*", "rev-vdW-DF2": [-0.08, 0.54, 8.5, 9.3, 9.9], "r²SCAN+rVV10": [-0.18, 0.5, 8.9, 9.7, 10.2], "optB88-vdW": [-0.03, 0.6, 7.8, 8.8, 9.4], "RPBE": [-0.08, 0.54, 8.4, 9.3, 9.9], "bonds_at_the_saddle": "C–H 1.51 Å", "log10_prefactor": 14.1}, {"step": "cyclo[CCCHCHCH]* → CCHCHCHC*", "rev-vdW-DF2": [-0.36, 0.94, 4.6, 6.3, 7.5], "r²SCAN+rVV10": [-0.5, 1.04, 3.5, 5.4, 6.8], "optB88-vdW": [-0.32, 0.83, 5.8, 7.3, 8.3], "RPBE": [-0.27, 0.72, 6.9, 8.2, 9.1], "bonds_at_the_saddle": "C–C 2.06 Å", "log10_prefactor": 14.5}, {"step": "CCHCHCHC* → CHCHC* + CHC*", "rev-vdW-DF2": [-0.04, 1.18, 1.4, 3.5, 4.9], "r²SCAN+rVV10": [-0.09, 1.25, 0.6, 2.8, 4.4], "optB88-vdW": [-0.02, 1.2, 1.1, 3.3, 4.8], "RPBE": [-0.06, 1.2, 1.2, 3.3, 4.8], "bonds_at_the_saddle": "C–C 2.04 Å", "log10_prefactor": 13.9}, {"step": "CHCHC* → CHC* + CH*", "rev-vdW-DF2": [-0.79, 1.01, 3.0, 4.8, 6.1], "r²SCAN+rVV10": [-0.9, 0.97, 3.4, 5.1, 6.3], "optB88-vdW": [-0.67, 1.04, 2.7, 4.5, 5.8], "RPBE": [-0.76, 1.05, 2.6, 4.5, 5.8], "bonds_at_the_saddle": "C–C 1.99 Å", "log10_prefactor": 13.7}, {"step": "CO* → CO(g)", "times": "2", "values": "as above"}, {"step": "CH* → C* + H*", "times": "1/2", "rev-vdW-DF2": [0.09, 1.03, 3.5, 5.2, 6.5], "r²SCAN+rVV10": [0.01, 1.06, 3.3, 5.0, 6.3], "optB88-vdW": [0.13, 1.09, 2.9, 4.8, 6.1], "RPBE": [0.14, 1.08, 3.0, 4.8, 6.1], "bonds_at_the_saddle": "C–H 1.46 Å", "log10_prefactor": 14.3}, {"step": "CH* + C* → CHC*", "times": "1/2", "rev-vdW-DF2": [0.58, 1.93, -7.6, -4.0, -1.4], "r²SCAN+rVV10": [0.71, 2.06, -8.9, -5.1, -2.4], "optB88-vdW": [0.47, 1.88, -7.0, -3.5, -1.0], "RPBE": [0.56, 1.91, -7.3, -3.8, -1.3], "bonds_at_the_saddle": "C–C 1.95 Å", "log10_prefactor": 13.0}, {"step": "2 CHC* → CHCCHC*", "times": "5/4", "rev-vdW-DF2": [0.23, 1.59, -4.1, -1.1, 1.0], "r²SCAN+rVV10": [0.32, 1.7, -5.3, -2.1, 0.1], "optB88-vdW": [0.22, 1.63, -4.5, -1.5, 0.7], "RPBE": [0.25, 1.61, -4.2, -1.2, 0.9], "bonds_at_the_saddle": "C–C 1.84 Å", "log10_prefactor": 12.9}, {"step": "2 H* → H2*, with no saddle by assumption", "times": "5/4", "note": "Many starts of H2* fell apart as they relaxed on the learned potential PET-MAD, so the simulation lets it split and rejoin with no saddle, beside any path that has one. DFT didn't test that.", "reaction_energy_eV": {"rev-vdW-DF2": 1.24, "r²SCAN+rVV10": 1.51, "optB88-vdW": 1.13, "RPBE": 1.04}}, {"step": "H2* → H2(g)", "times": "5/4", "rev-vdW-DF2": [0.05, 0.05, 11.7, 11.6, 11.6], "r²SCAN+rVV10": [0.07, 0.07, 11.5, 11.5, 11.4], "optB88-vdW": [0.06, 0.06, 11.5, 11.5, 11.5], "RPBE": [-0.03, 0.0, 12.6, 12.3, 12.2], "log10_prefactor": 12.1}, {"step": "Ir* → Ir(s)", "reaction_energy_eV": {"rev-vdW-DF2": -0.85, "r²SCAN+rVV10": -0.91, "optB88-vdW": -0.74, "RPBE": -0.7}}]}, "by_thermodynamics": {"about": "Each reactant's most favourable overall reaction by itself or with the film, whatever its rate, among the calculated solids and this network's gases, by rev-vdW-DF2's free energy at 300 °C.", "IrCp(CO)2": {"reaction": "IrCp(CO)2(g) → Ir(s) + 19/4 C(s) + CO2(g) + 5/4 CH4(g)", "electronic energy, and free energy at 200, 300 and 400 °C with each gas at 1 bar, in eV": {"rev-vdW-DF2": [-3.67, -4.13, -4.22, -4.3], "r²SCAN+rVV10": [-3.79, -4.25, -4.34, -4.42], "optB88-vdW": [-3.68, -4.13, -4.22, -4.31], "RPBE": [-2.6, -3.05, -3.14, -3.23]}, "agreement": "The functionals agree on the sign at 300 °C, where they differ by up to 1.20 eV, or 30% of its mean size."}, "O2": {"reaction": "Ir(s) + O2(g) → IrO2(s)", "electronic energy, and free energy at 200, 300 and 400 °C with each gas at 1 bar, in eV": {"rev-vdW-DF2": [-2.81, -1.81, -1.61, -1.41], "r²SCAN+rVV10": [-2.98, -1.98, -1.78, -1.58], "optB88-vdW": [-3.06, -2.06, -1.87, -1.67], "RPBE": [-1.8, -0.8, -0.61, -0.41]}, "agreement": "The functionals agree on the sign at 300 °C, where they differ by up to 1.26 eV, or 86% of its mean size."}}, "decomposition_in_the_gas": {"method": "Single points in Gaussian bases in our DFT code, on PBE0-D3(BJ) structures, for the single steps that a search with the learned potential OrbMol-v2 found likeliest. Saddles have transition-state theory's rates, and bonds that break without one a ceiling, from rejoining at every collision. The rates are for 10 Pa of the vapour in 100 Pa of N2, and are forward ones alone, so less is lost where the products rejoin. Surfaces, chains and routes of several steps aren't counted, and can be far faster. Against 5 measured rates of silanes' and aluminium alkyls' eliminations at high pressure, the rates were off by a mean factor of 18.1 in ωB97M-V, 19.8 in PBE0-D3(BJ) and 86.0 in r²SCAN-D4. As free-energy barriers, in ωB97M-V, 8 differences between them of over 0.2 eV (0.68 on average) were 29% off, and 100% had the right sign. So ωB97M-V missed our pass mark (tenfold, with differences under 50% off and 85% right in sign). No transition metal's rate was checked, nor the slowing at low pressure. These rates aren't in the simulation.", "IrCp(CO)2": {"fastest_at_400_°C": "IrCp(CO)2 → IrCp(CO) + CO", "doubts": ["Some of these results are doubtful; see the notes after them."], "log10 of a ceiling on the calculated channels' forward rate per second at 200, 300 and 400 °C": {"ωB97M-V": [-11.3, -6.1, -2.4], "PBE0-D3(BJ)": [-14.3, -8.5, -4.5], "r²SCAN-D4": [-14.4, -8.6, -4.6], "ωB97M(2)": [-14.0, -8.3, -4.4], "CCSD(T)": [-12.7, -7.2, -3.4]}, "notes_on_the_results": {"doubts": ["The fastest channel, IrCp(CO)2 → IrCp(CO) + CO, needs a change of spin, so its real rate may be lower by many powers of ten."]}}, "O2": {"fastest_at_400_°C": "O2 → 2 O", "log10 of a ceiling on the calculated channels' forward rate per second at 200, 300 and 400 °C": {"ωB97M-V": [-48.3, -38.7, -32.0], "PBE0-D3(BJ)": [-49.1, -39.4, -32.5], "r²SCAN-D4": [-51.4, -41.2, -34.1], "ωB97M(2)": [-47.9, -38.4, -31.7], "CCSD(T)": [-45.8, -36.6, -30.2]}}}}, "simulated_growth": {"about": "Simulated every 25 °C. Growth is the metal's atoms a nm² in the last cycle, and counts from 0.15. It's unlimited, as in chemical vapour deposition, if it's over 30 or if a dose of the precursor by itself still deposits over a quarter as much after 200 to 1,900 s of it, on the shared steps, which lack any traps or routes that this cycle's add. That deposit may then still be changing, by tenfold or more. What one reactant deposits otherwise is named at about that share, and etching is a net loss of the metal. Such rates assume an endless supply of gas. Self-limited growth needn't be saturated, since the cycle may clear the residues that stop a reactant by itself. A window is where growth is self-limited, the metal's share of the deposit is within 9 at.% of the film's, the precursor doesn't go on depositing with its residues, and no foreign solid is named. One is named only if it's favoured at the end of every dose (in unlimited growth, of the precursor's), among the elements and the incomplete set of compounds, nearly all binary, that were calculated. The face also has to hold over one atom a nm² of each of its foreign elements, even if only in whole ligands, so a solid may be favoured within a window too. Of several, the one that gains most for each of its atoms is named, though another may be more stable. Where the cycles swing, and no solid passes that test in all of them, one that passes it in over half of them is named. All four functionals put every checked deposition from a halide, a carbonyl or RuO4 too far uphill, by about half of its enthalpy's mean size, so a lack of growth, or etching, may be false even where they agree.", "doubt": "As the precursor lands, a ligand already lets go of much of its hold on the metal, so its binding includes that, and its first barriers aren't those of the whole molecule. Whether a search finds such a form is partly chance, and can make similar precursors' binding differ by over 2 eV. The precursor's carbon has no sink in the model's main runs, so any that stays shuts the face, and limits the growth by assumption. A lack of deposition by the precursor alone, or a window's upper end, is therefore no sign that it's stable. In the other limit, if its carbon can also become graphite with no barrier, which may be too easy, the precursor alone first goes on depositing at 250 °C in rev-vdW-DF2. Only bare C atoms and chains become graphite, so any other fragments can jam the face, and delay that by over 100 K. IrO2 or IrO3 leaves as fast as its vapour pressure in the model allows at 325 to 650 °C in rev-vdW-DF2; 500 to 650 °C in r²SCAN+rVV10; 350 to 650 °C in optB88-vdW. That rate is an upper bound, and the pressure can be several powers of ten off, so any etching, onset or end of growth there is unsure. Up to 400 °C the film is etched as IrO3 in only some functionals (400 °C in rev-vdW-DF2; 50 to 400 °C in RPBE), so that may be their error. At 50 °C that gas's vapour pressure is about 1e-21 Pa in rev-vdW-DF2, 1e-30 Pa in r²SCAN+rVV10, 1e-22 Pa in optB88-vdW and 1e2 Pa in RPBE. Whether rev-vdW-DF2 has a window rests on which adsorbates are assumed to crowd each other.", "rev-vdW-DF2": {"outcomes": {"50 °C": "self-limited growth, with solid IrO2 favoured", "75 to 375 °C": "self-limited growth", "400 to 650 °C": "etching"}, "°C": [100, 150, 200, 250, 300, 350, 400], "Ir in a cycle": [4.5, 4.3, 4.4, 4.1, 3.9, 3.6, -2.7], "Ir from the precursor alone, with no sink for its carbon": [0.021, 0, 0, 0, 0, 0, 0], "Ir from the precursor alone, if its residues can form solids, and its carbon graphite, with no barrier": [0.021, 0, 0, 2.1, 4.1, 8.4, 53], "C left in broken ligands by its first dose": [10, 14, 17, 17, 17, 16, 16]}, "r²SCAN+rVV10": {"outcomes": {"50 °C": "no growth of Ir, with solid IrO2 favoured", "75 °C": "self-limited growth, with solid IrO2 favoured", "100 to 575 °C": "self-limited growth", "600 to 650 °C": "etching"}, "°C": [100, 150, 200, 250, 300, 350, 400], "Ir in a cycle": [2.9, 3.9, 4.1, 4.0, 4.0, 4.1, 4.2], "Ir from the precursor alone, with no sink for its carbon": [0.013, 0, 0, 0, 0, 0, 0], "Ir from the precursor alone, if its residues can form solids, and its carbon graphite, with no barrier": [0.013, 0, 0, 1.7, 3.6, 5.5, 25], "C left in broken ligands by its first dose": [9.7, 11, 17, 17, 17, 16, 16], "at_50_°C_where_the_cycles_give_no_growth": {"left_on_each_nm2": {"O*": 13, "CHCHO*": 2.3, "cyclo[CCCHCH(O)CH]*": 1.8, "CCHCHCO*": 0.2}, "most_limiting_step": "None was confirmed. Making CHCO* → CO* + CH* ten times faster both ways raises the growth a few cycles later from 7.1e-05 to 0.00026, the most of 31 tried that pile up no residue, but that gain fades. Over the last 20 of 200 more cycles the mean growth is 2.3e-05 with that haste, and 2.4e-05 without. No other step was followed so long."}}, "optB88-vdW": {"outcomes": {"50 °C": "no growth of Ir, with solid IrO2 favoured", "75 to 400 °C": "self-limited growth", "425 to 650 °C": "etching"}, "°C": [100, 150, 200, 250, 300, 350, 400], "Ir in a cycle": [4.8, 4.4, 4.5, 5.1, 4.8, 4.7, 2.8], "Ir from the precursor alone, with no sink for its carbon": [0, 0.015, 0, 0, 0, 0, 0.026], "Ir from the precursor alone, if its residues can form solids, and its carbon graphite, with no barrier": [0, 0.015, 0, 0, 0, 2.0, 31], "where_the_layer_swings_from_cycle_to_cycle_so_that_the_last_ones'_mean_is_given": "175 to 200 °C", "C left in broken ligands by its first dose": [6.9, 2.1, 5.7, 20, 20, 18, 16], "at_50_°C_where_the_cycles_give_no_growth": {"left_on_each_nm2": {"O*": 13, "CCCHO*": 1.9, "CHCHO*": 1.2, "cyclo[CCCHCH(O)CH]*": 1.2}, "most_limiting_step": "cyclo[CCCHCH(O)CH]* → CHCCCHCHO*, in the dose and purge of O2. Its barrier on the bare face is 1.01 eV. Made ten times faster both ways, it raises the growth a few cycles later from 0.0026 to 3, the most of 1 tried that pile up no residue. Over the last 20 of 200 more cycles the mean growth is 3 with that haste, and 0.00073 without."}}, "RPBE": {"outcomes": {"50 to 650 °C": "etching"}, "°C": [100, 150, 200, 250, 300, 350, 400], "Ir in a cycle": [-20000, -13000000, -12000000, -10000000, -8800000, -7600000, -6500000], "Ir from the precursor alone, with no sink for its carbon": [0, 0, 0, 0, 0.027, 0, 0], "Ir from the precursor alone, if its residues can form solids, and its carbon graphite, with no barrier": [0, 0, 0, 0, 0.039, 0.59, 4.3], "where_the_layer_swings_from_cycle_to_cycle_so_that_the_last_ones'_mean_is_given": "50 °C", "C left in broken ligands by its first dose": [0.46, 0.11, 0.035, 0.065, 0.24, 2.0, 7.1]}, "rev-vdW-DF2, if every adsorbate crowds every other": {"50 to 100 °C": "no growth of Ir, with solid IrO2 favoured", "125 to 350 °C": "self-limited growth, with solid C favoured", "375 to 400 °C": "etching, with solid C favoured", "425 to 650 °C": "etching"}}, "one_simulated_cycle": {"about": "Cycle 3 of rev-vdW-DF2's simulation at 225 °C, on each nm². Only the largest amounts are given.", "doses": [{"dose": "IrCp(CO)2", "gases_given_off_less_taken_up": {"CO2(g)": 9.7, "IrCp(CO)2(g)": -4.3, "H2O(g)": 1.8, "H2(g)": 1.5, "CO(g)": 0.85, "CpH(g)": 0.48, "CH2CHCCH(g)": 0.075}, "left_after_its_purge": {"CHCHCCHCH*": 1.2, "CHCHCCH*": 0.79, "CCHCHCHC*": 0.69, "CCHCHC*": 0.47, "CHCHCCHC*": 0.41, "CHCCHC*": 0.051}}, {"dose": "O2", "gases_given_off_less_taken_up": {"O2(g)": -26, "CO2(g)": 17, "H2O(g)": 5.8}, "left_after_its_purge": {"O*": 13}}]}, "simulated_window_up_to_400_°C": {"rev-vdW-DF2": "75 to 375 °C", "r²SCAN+rVV10": "100 to 400 °C", "optB88-vdW": "75 to 400 °C", "RPBE": "none", "agreement": "The functionals disagree on whether there is one.", "rev-vdW-DF2, if every adsorbate crowds every other": "none", "rev-vdW-DF2, if the steps whose tops weren't found have no barrier": "75 to 375 °C", "what the precursor's own deposition leaves of each window if its carbon can also become graphite with no barrier": {"rev-vdW-DF2": "75 to 225 °C", "r²SCAN+rVV10": "100 to 225 °C", "optB88-vdW": "75 to 325 °C"}, "caveat": "Within rev-vdW-DF2's window, a long dose of the precursor by itself favours solid C. It might go on decomposing on that solid, which the model can't show, so a real window may end far lower.", "solids_within_a_cycle": "At 225 °C rev-vdW-DF2 favours solid C after IrCp(CO)2, by 1.08 eV an atom; and IrO2 after O2, by 0.49 eV an atom. The model keeps such atoms on top, for another dose to remove, so a real film may be less pure, or that solid.", "self-limited growth, without the window's other conditions": {"rev-vdW-DF2": "50 to 375 °C", "r²SCAN+rVV10": "75 to 400 °C", "optB88-vdW": "75 to 400 °C", "RPBE": "none"}}}